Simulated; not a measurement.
{"what": "the Al 2p XPS line, atom by atom", "series": ["the Al 2p line in this stack, by the atom's bonds and depth, with typical atoms of the commonest and the most unlike bondings"], "stack": "In₀.₅Al₀.₅As on In₀.₅Ga₀.₅As(001)", "model": "The clean cell has 192 atoms and is 11.8 × 11.8 Å in the plane. It repeats 19 Å of In₀.₅Ga₀.₅As and 16 Å of In₀.₅Al₀.₅As, with no vacuum. The cell is a coherent (001) superlattice of 19 Å of In₀.₅Ga₀.₅As and 16 Å of In₀.₅Al₀.₅As, with InP's r²SCAN lattice constant in the plane (a = 5.907 Å). The In₀.₅Ga₀.₅As is stretched by 0.3%. The In₀.₅Al₀.₅As is stretched by 0.3%. An alloy is ordered, so that each site's four neighbours have their sublattice's mean composition, and its band edges differ somewhat from a random one's. It was built from the ideal lattices, and r²SCAN relaxed its atoms and its period.", "method": "XPS binding energies by ΔSCF in VASP 6.6.1, with plane waves to 420 eV and PAW potentials, in the screened hybrid HSE06, the meta-GGA r²SCAN and the GGA PBEsol, each self-consistent. A binding energy is the total energy with one core electron taken from one atom, less the ground state's, with the atoms held. The valence electrons relax about the hole. The hole is spherical and has no spin, and the other core electrons are frozen, so there are no multiplets, spin–orbit splittings, satellites or widths. The structures were relaxed beforehand in our DFT code's HSE06. The runs have the one k-point (¼, ¼, ¼). The electron leaves the cell, and the hole's periodic images are removed by this study's own solution of Komsa and Pasquarello's model, with the layers' calculated optical permittivities. That leaves a lone hole at its nearest interface, with the thick layer on each side going on for ever, and with any layer of under 8.5 Å between them as it is. No layer has free carriers. The PAW files are Al_GW, As_GW, Ga_d and In_d. VASP's warning from BRMIX comes once, as a charged cell's run starts from neutral atoms' densities, and is harmless there. Where mixing didn't settle, a run went on by direct minimisation, and any error from FEXCP is that first try's.", "known_errors": "Against measurements, this study's HSE06 values (r²SCAN's at metals) were off on average by 0.32 eV (28.4%) in 55 shifts of atoms at interfaces or defects (with the right sign in 50 of the 51 of 0.3 eV or more), 0.33 eV (12.1%) in 16 shifts between layers (with the right sign in 16 of the 16 of 0.3 eV or more) and 0.42 eV (42% of a typical shift of 1 eV) in 38 lines counted from another element's or from a metal's Fermi level. Our marks are 25% with nine right signs in ten for each of the first two groups, and 0.5 eV for the third. By those, the first misses. Without GeO₂'s values, whose miss led us to change Ge's PAW file, the first group was 0.29 eV (26.6%) off, and the first misses. 49 more measured values have no calculated one. A measured peak's assignment to a bonding is itself often inferred, and some were measured on another shell, as Ga's and Ge's 3d. As a test of the frozen core, HSE06's shifts between gas molecules were set against all-electron ΔSCF in PySCF: Al 2p was, on average over 2 shifts, 0.15 eV (12%) off. In r²SCAN, a cell of twice the area moved six shifts in three clean stacks by up to 0.04 eV (4% of a shift of 1 eV), and a 4 × 4 mesh of k-points by up to 0.01. A shift between two layers includes this model's interface dipole. Its error can only be judged from the band offsets, which have the functional's own error too. In our DFT code's HSE06 its barrier for holes from In₀.₅Ga₀.₅As into In₀.₅Al₀.₅As, as a mean over its interfaces, is 0.00 eV (1%) over the median of 2 laboratories' measurements.", "conventions": "A shift is positive where the binding energy is higher, and counts from a layer's mean line in the clean stack: Al 2p from that of the In₀.₅Al₀.₅As. A mean line is that of the layer's regular inner atoms, with their mean initial state and the mean screening of up to three of them. A shift's initial-state part is that of the core's Kohn–Sham level in the ground state, and its final-state part is the rest, which comes from how the hole is screened. Each binding energy is calculated as a difference from the same line in a gas, and put on an absolute scale by the measured Al 2p at 79.33 eV in Al(C₅H₇O₂)₃ (as given in Schaaf, Lawrence Berkeley Laboratory preprint LBL-4176, 1975, on an old scale that is probably about 0.2 eV low). A shift uses no measured value. The valence edge of In₀.₅Ga₀.₅As is its bulk's, at the layer's middle in the clean stack, in each functional's own bands, and a crystal's includes spin–orbit coupling. Its distance from this cell's last filled level is our DFT code's, with r²SCAN's for PBEsol. A measurement from the Fermi level is higher by that level's height over the edge. An IAO charge is an atom's charge in our DFT code's intrinsic atomic orbitals, in HSE06, without the hole. Atoms keep their numbers in the clean stack. A depth counts from the plane that divides two layers, which an interface's own atoms can lie on either side of. Interface 1 is the (001) interface of In₀.₅Ga₀.₅As under In₀.₅Al₀.₅As. Interface 2 is the (001) interface of In₀.₅Al₀.₅As under In₀.₅Ga₀.₅As.", "mean_lines": [{"line": "Al 2p", "layer": "In₀.₅Al₀.₅As", "inner_atoms": 16, "of_which_a_hole_counts_in_the_mean": 1, "shift_eV": "the zero", "Al 2p binding energy from the valence edge of In₀.₅Ga₀.₅As, eV": {"HSE06": 73.42, "r²SCAN": 73.57, "PBEsol": 73.86}, "standard_deviation_of_their_initial_state_shifts_in_PBEsol_eV": 0.0, "slope_of_the_layer's_initial_state_shifts_along_z_in_PBEsol_eV_per_nm": 0.0, "part of the line that is screening by the other layers, in the continuum model, eV": 0.0}], "atoms_with_a_hole": [{"atom": "Al112", "place": "0.7 Å into the In₀.₅Al₀.₅As from interface 1", "bonds_angstrom": {"As100": 2.482, "As104": 2.482, "As116": 2.482, "As120": 2.482}, "iao_charge": 0.33, "Al 2p shift, eV": {"HSE06": -0.03, "r²SCAN": -0.04, "PBEsol": -0.04}, "parts_of_PBEsol's_shift_eV": {"initial_state": -0.02, "final_state": -0.02}}, {"atom": "Al160", "place": "6.6 Å into the In₀.₅Al₀.₅As from interface 2", "bonds_angstrom": {"As148": 2.481, "As151": 2.481, "As168": 2.482, "As163": 2.482}, "iao_charge": 0.34, "Al 2p shift, eV": {"HSE06": 0.0, "r²SCAN": 0.0, "PBEsol": 0.0}, "parts_of_PBEsol's_shift_eV": {"initial_state": 0.0, "final_state": 0.0}}], "agreement_of_the_functionals_on_those_shifts": {"margin": 0.1, "all methods": {"on_each_atom's_sign": {"agree": 0, "disagree": 0, "too_close_to_tell": 2}, "on_each_pair's_order": {"agree": 0, "disagree": 0, "too_close_to_tell": 1}}, "r²SCAN against HSE06": {"on_each_atom's_sign": {"agree": 0, "disagree": 0, "too_close_to_tell": 2}, "on_each_pair's_order": {"agree": 0, "disagree": 0, "too_close_to_tell": 1}, "mean_difference": -0.005, "mean_absolute_difference_as_percent_of_the_mean_size": null, "mean_absolute_difference_in_changes_between_atoms_as_percent_of_their_mean_size": null}, "PBEsol against HSE06": {"on_each_atom's_sign": {"agree": 0, "disagree": 0, "too_close_to_tell": 2}, "on_each_pair's_order": {"agree": 0, "disagree": 0, "too_close_to_tell": 1}, "mean_difference": -0.005, "mean_absolute_difference_as_percent_of_the_mean_size": null, "mean_absolute_difference_in_changes_between_atoms_as_percent_of_their_mean_size": null}}, "PBEsol's initial-state shifts of all the Al atoms, with no hole": [{"layer": "In₀.₅Al₀.₅As", "bonded_to": "four As", "atoms": 24, "mean_eV": -0.01, "range_eV": [-0.02, 0.0]}], "median minutes for one hole on 32 CPUs, with each functional starting from the last one's orbitals": {"PBEsol": 4.4, "r²SCAN": 9.0, "HSE06": 29.1}, "run_times": ["single points of the ground state in VASP, in PBEsol, then r²SCAN, then HSE06 (192 atoms): 4,148 s on 32 vCPUs (AMD EPYC).", "single points with a core hole in VASP, in PBEsol, then r²SCAN, then HSE06, 2 runs (192 atoms): 1,828 to 3,271 s each on 32 vCPUs (AMD EPYC)."]}